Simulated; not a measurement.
{"material": "amorphous SiO₂/largely crystalline HfO₂ with an oxide layer of 50% W and 50% Yb, at 10.9×10¹⁴ cations/cm²", "family": "thinner and thicker dipole layers between amorphous silica and largely crystalline hafnia", "design": {"dopant": "Yb", "codopant": "W", "share": 50, "cations": 12}, "added_cations_1e14_per_cm2": {"W": 5.44, "Yb": 5.44}, "method": "Learned potentials made this structure. NEP89 quenched the two films, and PET-MAD relaxed them, and then, with every mass set to 25 u, melted the middle of the stack at 5000 K, held it at 3200 K for 4.5 ps, cooled it to 1400 K in 9 ps and then to 100 K, and relaxed it. r²SCAN in VASP at 420 eV (PAW, Γ point, dipole correction) then relaxed it for up to 12 steps, towards 0.12 eV/Å. Atoms tagged 0 stayed where the potentials put them, and those tagged 2 moved as one body. A threshold shift is the vacuum step of a blank, which is the same stack with a layer of HfO₂, less this stack's. The learned potential is poor for open 4f shells, so it melted Lu in place of Yb, and only the DFT relaxation tells the two apart. There Yb is trivalent, with its 4f electrons held in the core, so their levels are left out of the gap. Our DFT code has no PAW file of Eu, Gd or Yb with 4f in the core, so VASP calculated these cells. The undoped ones are our DFT code's. The blank's layer has as many cations as this one. What HSE06 adds to the blank is taken from a blank with eight. No cell was tested for whether bonds still join the silica to the hafnia.", "check_against_measurements": "At this dose the method failed its check. With La, Al and Y, mean shifts from the blank were 0.37 V off, where predicting no shift gives 0.29, though the three came out in the measured order. From the stack with no layer, which wasn't the check's zero, they were 0.20 V off. The measured values were interpolated or scaled from other doses, and the other elements and quantities are unchecked at this one. No measured shift was compared for W. No measured shift was compared for Yb.", "limits": "There is no silicon channel, gate metal or fixed charge, and the layer was put at the interface by hand. The potentials have no explicit long-range electrostatics. PET-MAD's energies favour large dipoles more than r²SCAN's do, so it probably exaggerates differences between layers. The slab's free faces can set its gap. The melt's height is fixed by an assumed volume for each oxide, which the added thickness mostly repeats.", "note": "This is one small glass. Its step scatters from glass to glass by 0.6 to 1.2 V, depending on the layer, so only the mean of many is a prediction. A state's shares are of its weight inside VASP's PAW spheres, and another division would give other shares.", "zero_of_the_shifts": "The blank only adds HfO₂ to HfO₂, which should shift nothing, yet its vacuum step lies 0.41 ± 0.05 V from that of the stack with no layer, for an unknown cause. So the zero of these shifts is unsure by about that much, and those from the blank were mostly more negative than the measured ones. This layer's mean shift is negative from the blank and positive from the stack with no layer, so the calculation doesn't show which way it moves a threshold.", "threshold_shift_of_all_cells_V": {"mean": -0.281, "standard_error": 0.092, "cells": 128, "mean_from_the_stack_with_no_layer": 0.129}, "r2SCAN": {"vacuum_step_hafnia_less_silica_eV": -0.44, "slab_gap_eV": 3.208, "highest_filled_state_shares": {"Si": 0.0, "O": 0.93, "Hf": 0.05, "W": 0.0, "Yb": 0.02}, "lowest_empty_state_shares": {"Si": 0.0, "O": 0.23, "Hf": 0.0, "W": 0.71, "Yb": 0.06}, "threshold_shift_V": -1.013, "largest_force_left_eV_per_angstrom": 0.173, "dopants": {"W": {"effective_coordination_number": 4.46, "oxygen_bond_angstrom": 1.839, "share_of_its_oxygens_on_Si": 0.04, "share_of_its_oxygens_on_Hf": 0.43}, "Yb": {"effective_coordination_number": 5.17, "oxygen_bond_angstrom": 2.192, "share_of_its_oxygens_on_Si": 0.45, "share_of_its_oxygens_on_Hf": 0.26}}, "Si_O_Si_bridges": 43, "oxygens_on_one_Si": 10, "O_O_bonds": 0}, "structure_from_the_learned_potentials": {"cell_angstrom": [10.5, 10.5, 32.0], "elements": "Si O Si O O O O O O Si O O Si O O O Si O O O Si O O O Si O O O O O Si O Si Si Si Si Si Si O O O O O Si Si O O O Si O O Si O Si Si O O Si O Si O O O O Si O O O O O Si O O O O Hf O O O O Hf O O Hf O Hf Hf O O O O O Hf O Hf O Hf O Hf Hf Hf O Hf O Hf O Hf O Hf O O Hf O O Hf O Hf O O O O O O Hf Hf Hf Hf O O O O Hf O O O O O O O O O Hf O O W O Yb O O W O O O O Yb Yb O O W W Yb Yb O O W O O Yb O O O O O O W O O O O O O O O", "tags": "110101100111101110000000111110101111000111001001001010011001101110010001122221121222121211112112111212122211222112112211121112211222222211112212111111111111111111111111111111111111111", "positions_angstrom": [[6.651, 10.055, 16.03], [0.141, 1.581, 15.376], [9.562, 9.841, 6.676], [8.248, 0.284, 12.452], [8.583, 8.67, 6.068], [9.005, 2.819, 12.8], [3.895, 2.696, 11.674], [3.155, 3.699, 8.231], [9.185, 4.072, 5.971], [2.259, 5.82, 11.398], [2.317, 0.208, 10.318], [1.433, 1.844, 12.261], [7.963, 7.685, 9.741], [2.905, 9.26, 7.963], [3.816, 8.556, 10.406], [5.773, 3.284, 9.999], [2.617, 9.266, 9.578], [1.441, 1.63, 7.666], [7.373, 2.01, 6.15], [2.531, 6.176, 7.681], [7.741, 3.559, 6.602], [5.068, 5.57, 7.96], [2.299, 7.861, 5.74], [6.284, 1.317, 8.422], [1.221, 0.346, 11.54], [1.574, 2.931, 10.004], [9.489, 7.277, 9.437], [2.676, 6.908, 12.459], [6.378, 2.264, 12.44], [8.574, 0.166, 7.692], [9.055, 9.74, 11.465], [7.752, 3.458, 8.258], [4.694, 8.821, 11.753], [6.974, 2.499, 9.285], [5.398, 3.302, 11.554], [8.006, 1.865, 12.043], [7.122, 0.737, 7.166], [2.515, 6.272, 6.063], [0.587, 4.054, 7.686], [5.471, 10.187, 11.576], [1.417, 9.831, 12.725], [3.284, 5.538, 10.118], [2.121, 0.061, 5.762], [1.067, 1.28, 6.098], [6.535, 6.18, 11.981], [4.037, 5.784, 5.586], [10.129, 0.573, 5.763], [1.283, 8.417, 9.864], [3.575, 5.255, 8.515], [0.416, 9.106, 7.188], [5.623, 4.818, 12.016], [7.108, 8.424, 6.766], [1.996, 4.37, 12.158], [5.492, 5.781, 6.4], [1.964, 9.177, 6.637], [7.908, 9.122, 10.511], [5.514, 7.451, 12.094], [1.657, 3.068, 8.403], [7.347, 8.009, 8.326], [2.3, 2.957, 11.448], [7.306, 6.443, 10.573], [6.373, 9.893, 6.607], [4.167, 9.019, 13.364], [0.737, 6.113, 10.907], [0.127, 7.543, 10.537], [0.985, 2.749, 5.388], [1.237, 5.369, 5.515], [8.004, 2.007, 10.427], [6.233, 7.219, 6.134], [6.572, 4.59, 6.074], [0.334, 4.105, 6.086], [9.896, 8.336, 11.805], [0.806, 6.803, 22.646], [2.382, 8.149, 24.791], [0.619, 3.216, 26.606], [4.131, 7.035, 25.078], [5.876, 5.629, 24.592], [9.388, 1.347, 20.982], [4.108, 1.447, 23.007], [7.635, 0.409, 26.543], [5.796, 0.06, 22.512], [4.127, 3.22, 26.604], [0.625, 0.407, 26.549], [4.125, 1.784, 25.08], [2.181, 3.464, 21.37], [0.631, 7.032, 25.084], [7.594, 2.621, 21.209], [7.623, 3.218, 26.602], [2.258, 8.724, 21.181], [0.501, 4.292, 22.726], [5.826, 1.433, 21.061], [0.66, 1.543, 22.771], [9.373, 4.368, 26.179], [9.362, 3.876, 20.96], [4.057, 2.542, 21.134], [2.369, 0.372, 24.594], [9.265, 5.336, 22.516], [5.946, 6.647, 20.961], [9.351, 0.072, 22.522], [2.373, 4.367, 26.18], [2.416, 10.472, 22.457], [5.875, 2.9, 24.784], [3.71, 5.565, 18.971], [4.123, 5.659, 26.546], [0.621, 1.782, 25.077], [4.137, 8.468, 26.606], [6.08, 7.53, 18.086], [0.533, 9.471, 22.664], [5.876, 4.369, 26.174], [7.63, 8.468, 26.604], [5.881, 8.152, 24.783], [5.922, 5.268, 22.433], [5.026, 1.492, 17.908], [9.374, 5.628, 24.599], [4.165, 7.911, 21.249], [7.624, 4.168, 22.751], [9.384, 9.62, 26.175], [9.384, 8.15, 24.791], [4.007, 3.634, 19.345], [7.655, 9.449, 22.629], [4.129, 6.692, 22.943], [0.636, 8.465, 26.612], [4.232, 4.123, 22.557], [7.523, 7.993, 21.201], [2.44, 5.179, 22.509], [7.626, 1.784, 25.073], [5.884, 9.617, 26.174], [7.645, 1.463, 22.946], [4.103, 9.39, 22.774], [5.878, 0.375, 24.592], [7.622, 5.661, 26.551], [7.631, 7.035, 25.079], [4.128, 0.409, 26.548], [2.372, 2.896, 24.794], [9.379, 0.375, 24.588], [2.367, 5.624, 24.596], [1.416, 6.712, 15.151], [0.72, 2.532, 19.575], [4.317, 7.614, 19.061], [6.176, 3.964, 20.696], [0.625, 5.657, 26.556], [2.382, 9.618, 26.18], [9.447, 9.254, 20.74], [9.373, 2.902, 24.786], [2.608, 5.514, 15.604], [10.232, 0.219, 10.884], [5.957, 7.502, 14.507], [3.644, 1.122, 14.694], [0.809, 7.505, 19.577], [8.135, 5.072, 16.411], [1.985, 4.03, 14.848], [8.712, 5.169, 18.022], [7.496, 8.388, 19.132], [2.465, 5.465, 17.4], [6.081, 3.359, 18.506], [5.346, 0.451, 13.517], [7.039, 3.699, 16.484], [4.123, 6.329, 15.061], [0.406, 8.018, 21.155], [1.003, 0.531, 16.527], [8.553, 0.115, 18.912], [2.2, 8.39, 13.887], [9.491, 4.625, 15.292], [7.893, 10.272, 16.968], [0.385, 2.792, 21.229], [7.145, 6.658, 16.229], [5.632, 8.862, 16.61], [0.071, 3.264, 14.062], [7.282, 6.286, 13.384], [5.58, 5.545, 18.182], [7.577, 6.734, 22.962], [6.766, 9.502, 14.481], [1.499, 9.543, 15.744], [7.647, 2.043, 19.21], [4.225, 1.805, 16.325], [2.487, 1.419, 17.096], [5.925, 1.006, 15.636], [0.001, 0.163, 17.925], [2.831, 0.986, 20.842], [5.784, 9.161, 20.996], [4.295, 3.538, 16.206], [9.292, 6.794, 21.12], [2.983, 6.071, 20.766]]}, "structure_after_r2SCAN": {"cell_angstrom": [10.5, 10.5, 32.0], "elements": "Si O Si O O O O O O Si O O Si O O O Si O O O Si O O O Si O O O O O Si O Si Si Si Si Si Si O O O O O Si Si O O O Si O O Si O Si Si O O Si O Si O O O O Si O O O O O Si O O O O Hf O O O O Hf O O Hf O Hf Hf O O O O O Hf O Hf O Hf O Hf Hf Hf O Hf O Hf O Hf O Hf O O Hf O O Hf O Hf O O O O O O Hf Hf Hf Hf O O O O Hf O O O O O O O O O Hf O O W O Yb O O W O O O O Yb Yb O O W W Yb Yb O O W O O Yb O O O O O O W O O O O O O O O", "tags": "110101100111101110000000111110101111000111001001001010011001101110010001122221121222121211112112111212122211222112112211121112211222222211112212111111111111111111111111111111111111111", "positions_angstrom": [[6.991, 10.151, 15.975], [0.523, 1.8, 15.223], [9.562, 9.841, 6.676], [8.27, 0.373, 12.423], [8.583, 8.67, 6.068], [9.194, 2.875, 12.728], [3.96, 2.774, 11.642], [3.155, 3.699, 8.231], [9.185, 4.072, 5.971], [2.276, 5.816, 11.43], [2.363, 0.222, 10.293], [1.562, 1.81, 12.261], [8.015, 7.725, 9.727], [2.905, 9.26, 7.963], [3.886, 8.587, 10.411], [5.815, 3.317, 9.991], [2.667, 9.27, 9.588], [1.441, 1.63, 7.666], [7.373, 2.01, 6.15], [2.531, 6.176, 7.681], [7.741, 3.559, 6.602], [5.068, 5.57, 7.96], [2.299, 7.861, 5.74], [6.284, 1.317, 8.422], [1.307, 0.314, 11.559], [1.583, 2.928, 10.002], [9.551, 7.333, 9.434], [2.775, 6.84, 12.515], [6.502, 2.392, 12.42], [8.574, 0.166, 7.692], [9.083, 9.8, 11.464], [7.752, 3.458, 8.258], [4.816, 8.915, 11.713], [6.989, 2.495, 9.284], [5.462, 3.38, 11.549], [8.128, 1.971, 12.01], [7.122, 0.737, 7.166], [2.515, 6.272, 6.063], [0.587, 4.054, 7.686], [5.565, 10.29, 11.482], [1.548, 9.743, 12.684], [3.257, 5.524, 10.119], [2.121, 0.061, 5.762], [1.067, 1.28, 6.098], [6.6, 6.235, 11.953], [4.037, 5.784, 5.586], [10.129, 0.573, 5.763], [1.348, 8.41, 9.908], [3.575, 5.255, 8.515], [0.416, 9.106, 7.188], [5.637, 4.91, 11.976], [7.108, 8.424, 6.766], [1.966, 4.33, 12.152], [5.492, 5.781, 6.4], [1.964, 9.177, 6.637], [7.963, 9.178, 10.476], [5.654, 7.558, 12.063], [1.657, 3.068, 8.403], [7.347, 8.009, 8.326], [2.367, 2.938, 11.413], [7.374, 6.471, 10.545], [6.373, 9.893, 6.607], [4.337, 9.133, 13.329], [0.746, 6.157, 11.0], [0.156, 7.584, 10.58], [0.985, 2.749, 5.388], [1.237, 5.369, 5.515], [8.068, 2.042, 10.391], [6.233, 7.219, 6.134], [6.572, 4.59, 6.074], [0.334, 4.105, 6.086], [9.893, 8.384, 11.82], [1.43, 6.847, 22.588], [3.039, 8.179, 24.723], [1.276, 3.246, 26.538], [4.788, 7.066, 25.01], [6.534, 5.659, 24.524], [10.063, 1.47, 20.928], [4.735, 1.484, 22.944], [8.292, 0.439, 26.475], [6.447, 0.146, 22.448], [4.784, 3.25, 26.537], [1.283, 0.437, 26.481], [4.782, 1.815, 25.012], [2.844, 3.486, 21.429], [1.288, 7.063, 25.017], [8.257, 2.72, 21.156], [8.28, 3.249, 26.534], [2.898, 8.774, 21.186], [1.13, 4.358, 22.643], [6.464, 1.583, 21.04], [1.303, 1.586, 22.735], [10.031, 4.398, 26.112], [9.98, 3.992, 20.898], [4.636, 2.557, 21.104], [3.027, 0.402, 24.527], [9.902, 5.419, 22.448], [6.569, 6.76, 20.923], [9.991, 0.161, 22.453], [3.03, 4.398, 26.112], [3.05, 10.505, 22.428], [6.532, 2.93, 24.717], [4.3, 5.658, 18.972], [4.781, 5.69, 26.478], [1.278, 1.812, 25.01], [4.794, 8.498, 26.538], [6.61, 7.645, 18.054], [1.146, 9.524, 22.606], [6.533, 4.4, 26.106], [8.288, 8.498, 26.536], [6.539, 8.182, 24.715], [6.596, 5.333, 22.362], [5.477, 1.787, 17.8], [10.031, 5.658, 24.531], [4.808, 7.992, 21.23], [8.281, 4.23, 22.735], [10.041, 9.651, 26.108], [10.042, 8.18, 24.723], [4.685, 3.768, 19.402], [8.301, 9.526, 22.556], [4.78, 6.736, 22.894], [1.293, 8.495, 26.544], [4.928, 4.186, 22.453], [8.153, 8.077, 21.143], [3.116, 5.228, 22.47], [8.284, 1.814, 25.006], [6.541, 9.648, 26.107], [8.307, 1.522, 22.873], [4.768, 9.456, 22.724], [6.536, 0.406, 24.524], [8.279, 5.691, 26.484], [8.288, 7.065, 25.011], [4.785, 0.439, 26.48], [3.029, 2.926, 24.726], [10.037, 0.405, 24.52], [3.024, 5.654, 24.528], [1.691, 6.849, 15.35], [1.388, 2.768, 19.513], [4.889, 7.704, 19.063], [6.99, 4.158, 20.589], [1.282, 5.687, 26.489], [3.04, 9.648, 26.112], [10.069, 9.364, 20.664], [10.03, 2.933, 24.718], [2.917, 5.616, 15.67], [10.3, 0.252, 10.925], [6.2, 7.582, 14.511], [4.012, 1.378, 14.598], [1.437, 7.642, 19.493], [8.573, 5.272, 16.216], [2.225, 4.173, 14.884], [9.354, 5.434, 17.74], [8.077, 8.465, 19.062], [2.967, 5.52, 17.479], [6.71, 3.491, 18.498], [5.616, 0.502, 13.468], [7.552, 3.836, 16.431], [4.354, 6.511, 14.999], [1.033, 8.102, 21.098], [1.427, 0.788, 16.384], [9.032, 0.153, 18.795], [2.434, 8.395, 13.923], [9.82, 4.881, 14.957], [8.27, 10.376, 16.872], [1.017, 2.892, 21.186], [7.514, 6.835, 16.122], [6.011, 8.979, 16.636], [0.381, 3.44, 13.839], [7.385, 6.29, 13.336], [6.148, 5.666, 18.138], [8.229, 6.796, 22.885], [7.024, 9.551, 14.431], [1.928, 9.784, 15.616], [8.238, 2.095, 19.164], [4.643, 2.063, 16.225], [2.905, 1.681, 17.003], [6.266, 1.092, 15.55], [0.413, 0.398, 17.776], [3.42, 1.014, 20.802], [6.426, 9.273, 20.932], [4.692, 3.804, 16.026], [9.926, 6.894, 21.059], [3.588, 6.151, 20.75]]}, "run_times": ["melt and quench of 2 cells with the learned potential PET-MAD, 64 runs (183 atoms): 2,363 to 5,221 s each on 4 vCPUs (AMD EPYC, Intel Xeon).", "r²SCAN relaxation in VASP, 128 runs (183 atoms): 1,918 to 6,652 s each on 16 vCPUs (AMD EPYC, Intel Xeon).", "HSE06 single point in VASP, 4 runs (183 atoms): 1,917 to 3,871 s each on 16 vCPUs (AMD EPYC)."]}